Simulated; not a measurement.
{"formula": "LiPt4CdP", "space_group": "P4/mmm", "property": "relaxed structure and formation energy", "method": {"name": "r²SCAN", "program": "our DFT code", "known_error": "On alloys and other crystals with few anions or none in our tests, it missed measured formation enthalpies by 0.05 eV per atom and volumes by 1.5% on average. Its competing phases and elements may have used any of our builds. Put on one zero, their energies agreed within 0.13 meV per atom in nine of ten, but about one magnetic run in fifty ended in another state."}, "notes": ["A learned potential took the relaxation's first steps, and DFT finished it. No distortion of lower symmetry was looked for, except any that an order of spins or orbitals brings, so the crystal may be unstable against one.", "The values with spin–orbit coupling rest on a further run, with no atom moved. All the others leave it out. In our tests on six compounds, our DFT code and VASP differed by 0.01 eV per atom on average in the coupling's effect on the formation energy.", "The hull is built from a list of measured and predicted phases of these elements, in the same method. Most of those were relaxed by a learned potential and then loosely by DFT, which in a few left the potential's cell as it was.", "In our tests the cohesive energies of 22 transition metals missed by 0.4 eV per atom on average, and a compound carries its elements' errors in proportion.", "The states at the Fermi level are averaged over about 0.1 eV.", "The formation energy is relative to bcc Li, fcc Pt, hcp Cd and black P (measured enthalpies usually start from red P or else from white P, which lies higher).", "Our list of phases has no other structure of this formula, so none was compared."], "values": {"formation_energy_eV_per_atom": -0.516, "energy_above_hull_meV_per_atom": 53, "cohesive_energy_eV_per_atom": 4.62, "band_gap_eV": 0.0, "states_at_fermi_level_per_eV_per_atom": 0.27, "unenhanced_sommerfeld_coefficient_mJ_per_K2_per_mol_of_atoms": 0.64, "density_g_per_cm3": 14.35, "volume_Å3_per_atom": 15.38, "magnetic_order": "none", "formation_energy_with_spin_orbit_eV_per_atom": -0.48, "band_gap_with_spin_orbit_eV": 0.0, "states_at_fermi_level_with_spin_orbit_per_eV_per_atom": 0.29, "dimensions_of_bonding": 3, "is_polar": false, "nearest_neighbours_Å": {"Pt–P": 2.43, "Li–Cd": 2.77}, "neighbours": {"Li": "4 Cd at 2.77 Å and 8 Pt at 2.84 Å [cuboctahedron]", "Pt": "2 P at 2.43 Å (107° apart), 5 Pt (4 at 2.77 and 1 at 2.88 Å), 2 Li at 2.84 Å and 2 Cd at 2.84 Å", "Cd": "4 Li at 2.77 Å and 8 Pt at 2.84 Å [cuboctahedron]", "P": "8 Pt at 2.43 Å [PPt₈ cube]"}, "shortest_distances_of_other_pairs_Å": {"Li–Li": 3.92, "Cd–Cd": 3.92}, "lowest_mixture_of_other_formulas": [{"formula": "Li2Pt3P", "space_group": "P4_332", "share_of_atoms": 0.429, "formation_energy_eV_per_atom": -0.755, "structure_is_by_analogy": true}, {"formula": "Pt5CdP", "space_group": "P4/mmm", "share_of_atoms": 0.357, "formation_energy_eV_per_atom": -0.411, "structure_is_from": "the Materials Project"}, {"formula": "PtCd", "space_group": "P4/mmm", "share_of_atoms": 0.184, "formation_energy_eV_per_atom": -0.403, "structure_is_from": "the Materials Project"}, {"formula": "PtP2", "space_group": "Pa-3", "share_of_atoms": 0.031, "formation_energy_eV_per_atom": -0.794, "structure_is_from": "the Materials Project"}], "energy_above_that_mixture_meV_per_atom": 53}, "structure": {"cell": {"a": 3.922, "c": 6.999}, "sites": [["Li", "1a", 0, 0, 0], ["Pt", "4i", 0, 0.5, 0.2941], ["Cd", "1c", 0.5, 0.5, 0], ["P", "1d", 0.5, 0.5, 0.5]], "relaxed_in": "r²SCAN", "before_relaxation": {"source": "a calculated one, made by putting other elements into a structure from the Materials Project or the Crystallography Open Database and relaxing it with the learned potential PET-OMat", "space_group": "P4/mmm", "cell": {"a": 3.938, "c": 7.115}, "sites": [["Li", "1a", 0, 0, 0], ["Pt", "4i", 0, 0.5, 0.295], ["Cd", "1c", 0.5, 0.5, 0], ["P", "1d", 0.5, 0.5, 0.5]]}}, "notes_on_the_results": {"notes": ["No lower state came from starting with parallel spins.", "Its electrons could fill whole bands, but these overlap the next by at least 1.75 eV."]}, "run_times": {"relaxation_and_ground_state": ["The learned potential PET-MAD, first guess at the structure, which DFT may not use (7 atoms): 17 s on 4 vCPUs (AMD EPYC).", "Our DFT code, r²SCAN single point, 5 runs (7 atoms): from 10 s (294 k-points, light settings) to 19 s (810 k-points) on 4 vCPUs (Intel Xeon), summing to 69 s.", "Our DFT code, r²SCAN relaxation (7 atoms, 384 k-points, 5 steps): 23 s on 4 vCPUs (Intel Xeon).", "Our DFT code, r²SCAN relaxation (7 atoms, 810 k-points, 5 steps): 9 s on 16 vCPUs (Intel Xeon).", "Our DFT code, r²SCAN single point with band energies (7 atoms, 392 k-points, bands at 205 k-points): 15 s on 4 vCPUs (Intel Xeon).", "Our DFT code, r²SCAN single point with density of states (7 atoms, 216 k-points, 1,728-point k-mesh for the density of states): 25 s on 4 vCPUs (Intel Xeon).", "Our DFT code, r²SCAN+SOC single point with density of states (7 atoms, 216 k-points, 1,728-point k-mesh for the density of states): 17 s on 16 vCPUs (Intel Xeon).", "Together these used 17 vCPU-minutes."]}}